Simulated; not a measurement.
{"formula": "HfZr3O8", "space_group": "I-42m", "property": "point defect", "of": {"defect": "O vacancy", "site": ["O", "8i", 0.2487, 0.2487, 0.098]}, "method": {"name": "HSE06 supercell at one k-point, with the atoms relaxed from where r²SCAN left them after a search in PBEsol, and corrected for its size, with r²SCAN's changes of energy in a larger supercell of 144 atoms", "program": "VASP 6.6.1, with our DFT code for the band gap and the permittivities, and pydefect 0.10.1 for the correction", "known_error": "Seven anion vacancies' levels were 0.5 eV from measured ones on average; those tests had no larger supercell and no relaxation in the hybrid."}, "notes": ["An element's sites are numbered in the order in which the structure lists them.", "The remaining notes are on the crystal's structure and ground state.", "The gap in r²SCAN is typically 20 to 30% too narrow, by our tests."], "caution": "Some of these results are doubtful; see the notes after them.", "structure": {"cell": {"a": 5.084, "c": 10.444}, "sites": [["Hf", "2a", 0, 0, 0], ["Zr", "2b", 0, 0, 0.5], ["Zr", "4d", 0, 0.5, 0.25], ["O", "8i", 0.2487, 0.2487, 0.098], ["O", "8i", 0.2501, 0.2501, 0.8487]], "relaxed_in": "r²SCAN", "starting_structure": "an ordered model of a disordered alloy, made by putting other elements into a structure from the Materials Project or the Crystallography Open Database and relaxing it with the learned potential PET-OMat"}, "values": {"host_band_gap_eV": 5.84, "stable_charges": [2, 0], "further_charges_may_be_stable": true, "transition_levels": [{"charges": "+2/0", "above_valence_band_eV": 4.57, "below_conduction_band_eV": 1.27}]}, "ground_state": {"method": "r²SCAN", "program": "our DFT code", "energy_above_hull_meV_per_atom": 32, "magnetic_order": "none"}, "notes_on_the_results": {"notes": ["Charges from +2 to 0 were calculated, in a supercell of 60 atoms whose images lie 9.6 Å apart. There, at one mean-value k-point, away from Γ, VASP relaxed 22 defect structures with PBEsol, and then, with r²SCAN, the best at each charge that the defect held. A relaxation stops, often at its first step in the second functional, once it is predicted to gain under 4 meV more in the first or 8 meV in the second, and that gain is counted. One that runs out of steps may have up to 50 meV left. The size correction (after Kumagai and Oba) uses a static permittivity of 18 to 86 by axis. Each of two sites of O had its own search through the charges. The numbers here are for the site O1, on which the defect costs least in r²SCAN, to within 0.1 eV, in mid-gap.", "VASP then relaxed the perfect cell and three of the defect's structures in HSE06, on the same lattice. The perfect cell's atoms hardly moved. The valence-band top is the perfect cell's highest level, moved by r²SCAN's step from its k-point to the true top. The gap of 5.84 eV is HSE06's by our DFT code on r²SCAN's structure, plus the 0.01 eV by which relaxing widened it at the cell's k-point. These values leave out spin–orbit coupling, which hardly changes the ground state's gap.", "With r²SCAN, VASP also relaxed the states that are stable or nearly so in a larger supercell, of 144 atoms whose images lie 12.0 Å apart, and corrected them likewise. That changed their energies by −0.04 eV at +2, −0.03 eV at +1 and −0.05 eV at 0. HSE06 wasn't run in that cell, and its energies at those charges are given the same changes.", "As the Fermi level rises through the gap, the defect's charge goes from +2 to 0. (+2/0) lies 4.57 eV above the valence-band top and 1.27 eV below the conduction-band bottom. It takes more than one electron at once, but there the charge +1 lies 0.09 eV higher, so near that a negative U isn't shown.", "Counting from the valence-band top, the study from r²SCAN's energies, in HSE06's gap of 5.83 eV on r²SCAN's structure, has (+2/0) at 4.51 eV.", "At a charge of +2, its nearest Hf (at first 2.06 Å away) moves about 0.25 Å outwards, and its 3 nearest Zr (at first 2.07 to 2.40 Å away) move about 0.15 Å outwards. At a charge of 0, its nearest Hf (at first 2.06 Å away) moves about 0.1 Å inwards, and its 3 nearest Zr (at first 2.07 to 2.40 Å away) move by under 0.05 Å on average.", "The defect's own relaxation in HSE06 gained 0.01 eV at +2, 0.01 eV at +1 and 0.01 eV at 0.", "The following capture's numbers are only for information, and aren't settled, since one of its two states isn't counted as stable. At a charge of 0 the defect can capture a hole from the valence-band top, which frees 4.47 eV. The atoms then move, by 4.0 amu^½ Å in mass-weighted distance, and give 1.28 eV to phonons, so the emission peaks at 3.20 eV. Of that relaxation, 0.41 eV is the correction for the cell's size, mostly for the ions' polarisation beyond it. The motion and its forces are only those within the cell. By the forces that set off that motion, the phonons' mean energy is 49 meV, and so the Huang–Rhys factor is 26. That makes the band 0.59 eV wide at half its height in the cold, and 0.68 eV at 300 K. The two states' parabolas cross 2.0 eV up, which is the classical barrier to capture without light. Any error in HSE06's gap passes into these energies. This capture is at the level (+1/0), 4.47 eV above the valence-band top and 1.36 eV below the conduction-band bottom. That isn't among the levels above, since the state at a charge of +1 misses being stable by 0.09 eV where it comes nearest. In that state, with one unpaired electron and 60% of the atoms' spin on one Zr and one Hf, its nearest Hf (at first 2.06 Å away) moves about 0.1 Å outwards, and its 3 nearest Zr (at first 2.07 to 2.40 Å away) move about 0.1 Å outwards.", "No run was made at a negative charge, since the search stops where PBEsol shows no level of the defect's own for more electrons, so such a state isn't ruled out.", "The levels on the other site are only for information, and are from r²SCAN's energies in the first supercell, counted from HSE06's valence-band top. On O2 it costs 0.07 eV more in mid-gap, and has (+2/+1) at 4.40 eV; (+1/0) at 4.40 eV; (0/−1) at 5.03 eV; (−1/−4) at 5.09 eV. Another site is within 0.1 eV of the cheapest somewhere in the gap, and its acceptor level may differ from the reported site's by over 0.25 eV, so the real crystal may have both sites' levels.", "HSE06 often makes so wide a gap too narrow, by a few tenths of an eV or, in the widest, by over 2 eV, so levels may lie further from one edge or both than is given, and one just inside the true gap may be missed."]}, "run_times": {"this_property": ["Our DFT code, HSE06 single point with band energies (12 atoms, 75 k-points, bands at 7 k-points): 78 s on 16 vCPUs (AMD EPYC).", "Our DFT code, r²SCAN single point with band energies (12 atoms, 147 k-points, bands at 4 k-points): 10 s on 4 vCPUs (AMD EPYC).", "Our DFT code, r²SCAN DFPT Γ-point phonons, permittivity and Born charges with their ground state (12 atoms, 75 k-points, 75-point k-mesh for the density and further k-points of its own for the field's response): 21 s on 16 vCPUs (AMD EPYC).", "pydefect, finite-size charge corrections, 32 runs: 1 to 3 s each on 4 vCPUs, summing to 77 s.", "Its runs, timed or not, include those on the perfect crystal, and the semilocal search for the defect's structures."]}}